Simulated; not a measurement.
{"formula": "Ag3ScF6", "space_group": "P6_322", "property": "a calculation that gave no result", "of": {"calculation": "band gap's change with temperature"}, "method": {"name": "the non-adiabatic theory of Allen, Heine and Cardona, with r²SCAN's electrons and harmonic phonons from displaced atoms in a supercell", "program": "VASP 6.6.1, and our DFT code for the ground state and the response to a field"}, "notes": ["The remaining notes are on the crystal's structure and ground state.", "r²SCAN puts Cu's and Ag's filled d levels too high, so such a compound's gap is typically 1 to 2 eV too narrow, and can close."], "structure": {"cell": {"a": 5.696, "c": 10.866}, "sites": [["Ag", "2a", 0, 0, 0], ["Ag", "4f", "1/3", "2/3", 0.5541], ["Sc", "2c", "1/3", "2/3", 0.25], ["F", "12i", 0.0649, 0.3748, 0.1363]], "relaxed_in": "r²SCAN", "starting_structure": "a calculated one from the Alexandria database"}, "ground_state": {"method": "r²SCAN", "program": "our DFT code", "energy_above_hull_meV_per_atom": 45, "magnetic_order": "none"}, "notes_on_the_results": {"notes": ["In r²SCAN it has an imaginary phonon, of 3i meV, away from Γ, so there are no harmonic vibrations to average over. So soft a mode depends on the functional and the meshes, and needn't mean that the crystal distorts. That phonon's wave vector is (0.333, 0.333, 0), in the reciprocal axes of the cell that is given."]}, "run_times": {"this_calculation": ["Our DFT code, r²SCAN single point (20 atoms, 75 k-points): 21 s on 4 vCPUs (Intel Xeon).", "Our DFT code, r²SCAN DFPT permittivity and Born charges with their ground state (20 atoms, 75 k-points, further k-points of its own for the field's response): 28 s on 16 vCPUs (AMD EPYC).", "The learned potential PET-OMAD, relaxation, and quasi-harmonic phonons in supercells (20-atom unit cell): 2.2 min on 4 vCPUs (Intel Xeon).", "The learned potential PET-MAD, relaxation, and quasi-harmonic phonons in supercells (20-atom unit cell): 2.9 min on 4 vCPUs (Intel Xeon)."]}}